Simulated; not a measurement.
{"formula": "BaCa4Pd2", "space_group": "Ima2", "property": "electric field gradients and quadrupole couplings", "method": {"name": "r²SCAN", "program": "our DFT code", "known_error": "In our tests on 74 crystals, 83 quadrupole couplings of various elements lay typically 10% from the measured ones, and within 25% four times in five, though small ones can be far off."}, "notes": ["The gradients are for atoms at rest. Vzz is the tensor's principal value of largest size. A coupling is the size of eQVzz/h, for the isotope's tabulated quadrupole moment Q (Stone, IAEA, INDC(NDS)-0833, 2021). A site's number counts its element's sites in the structure's order."], "caution": "Some of these results are doubtful; see the notes after them.", "values": {"sites": {"Ba": {"Vzz_1e21_V_per_m2": 4.82, "asymmetry": 0.49, "Vzz_axis": "at 82° to its shortest bond (to Pd)", "isotope": "137Ba", "quadrupole_coupling_size_MHz": 27.5, "highest_NQR_line_MHz": 14.3}, "Ca1": {"Vzz_1e21_V_per_m2": 2.02, "asymmetry": 0.79, "isotope": "43Ca", "quadrupole_coupling_size_MHz": 1.99, "highest_NQR_line_MHz": 0.398}, "Ca2": {"Vzz_1e21_V_per_m2": -2.15, "asymmetry": 0.21, "isotope": "43Ca", "quadrupole_coupling_size_MHz": 2.13, "highest_NQR_line_MHz": 0.453}, "Ca3": {"Vzz_1e21_V_per_m2": 2.14, "asymmetry": 0.88, "isotope": "43Ca", "quadrupole_coupling_size_MHz": 2.12, "highest_NQR_line_MHz": 0.416}, "Pd1": {"Vzz_1e21_V_per_m2": -5.58, "asymmetry": 0.86, "isotope": "105Pd", "quadrupole_coupling_size_MHz": 89.0, "highest_NQR_line_MHz": 24.1}, "Pd2": {"Vzz_1e21_V_per_m2": -2.31, "asymmetry": 0.36, "isotope": "105Pd", "quadrupole_coupling_size_MHz": 36.8, "highest_NQR_line_MHz": 10.8}}}, "structure": {"cell": {"a": 8.233, "b": 17.03, "c": 6.879}, "sites": [["Ba", "4b", 0.25, 0.1141, 0], ["Ca", "4b", 0.25, 0.5044, 0.0091], ["Ca", "4b", 0.25, 0.613, 0.5216], ["Ca", "8c", 0.0093, 0.6818, 0.9686], ["Pd", "4a", 0, 0, 0.2267], ["Pd", "4b", 0.25, 0.7385, 0.2342]], "relaxed_in": "r²SCAN", "starting_structure": "a calculated one from the Alexandria database"}, "ground_state": {"method": "r²SCAN", "program": "our DFT code", "energy_above_hull_meV_per_atom": 83, "magnetic_order": "none"}, "notes_on_the_results": {"notes": ["The gradient at Pd1 and Pd2 is what is left of large parts that cancel. In our repeats of gradients over 0.3 × 10²¹ V/m² that passed our other checks, our DFT code's and VASP's sizes differed by over a quarter at 3 of 36 sites of Pd and 12 of 55 of Pt.", "At Ca1, Ca2, Ca3, Pd1 and Pd2, a coarser mesh of k-points may change the gradient by up to a quarter, or by 0.04 × 10²¹ V/m² where it is small.", "Where the asymmetry is near 1, Vzz's sign and axis say little."]}, "run_times": {"this_property": ["Our DFT code, r²SCAN single point with electric field gradients, 2 runs (14 atoms): 13 s (200 k-points) and 21 s (384 k-points) on 16 vCPUs (AMD EPYC)."]}}